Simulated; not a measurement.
{"formula": "In3GaP4", "space_group": "P-43m", "property": "Seebeck coefficient against doping and temperature", "of": {"carriers": "holes"}, "method": {"name": "Boltzmann equation at a constant relaxation time, on HSE06's bands with spin–orbit coupling, as our own script fitted them to its levels and r²SCAN's", "program": "The DFT code and BoltzTraP2 26.3.1"}, "notes": ["BoltzTraP2 interpolated the bands from 127 k-points that symmetry leaves distinct, and misses further points near the edges by about 1 meV.", "Each mass is that of one parabolic band with as many holes and the same conductivity or Seebeck coefficient.", "While one sign of carrier conducts, the coefficient depends on how the relaxation time changes with energy, and not on its length. The second set of values has scattering in proportion to the density of states, which in doped crystals missed measurements by more, nearly always falling short, and sometimes had the wrong sign.", "Doping only moves the Fermi level in the static crystal's bands, which is crude at 10²¹ per cm³. Phonon drag and polarons are left out, and whether the crystal can be so doped or so heated isn't calculated.", "The remaining notes are on the crystal's structure and ground state.", "The gap in r²SCAN is typically 20 to 30% too narrow, by our tests."], "caution": "Some of these results are doubtful; see the notes after them.", "structure": {"cell": {"a": 5.792}, "sites": [["In", "3c", 0, 0.5, 0.5], ["Ga", "1a", 0, 0, 0], ["P", "4e", 0.2388, 0.2388, 0.2388]], "relaxed_in": "r²SCAN", "starting_structure": "a calculated one from the Alexandria database"}, "values": {"net_doping_per_cm3": [1e+18, 1e+19, 1e+20, 1e+21], "seebeck_coefficient_microvolt_per_K": {"300 K": [515, 321, 153, 47], "600 K": [628, 431, 242, 88], "900 K": [688, 490, 296, 123]}, "seebeck_coefficient_with_scattering_by_density_of_states_microvolt_per_K": {"300 K": [435, 245, 95, 29], "600 K": [552, 356, 178, 57], "900 K": [618, 422, 233, 82]}, "conductivity_over_relaxation_time_1e18_per_ohm_m_s": {"300 K": [0.05, 0.5, 4.9, 51], "600 K": [0.05, 0.5, 5.0, 50], "900 K": [0.05, 0.5, 5.0, 50]}, "undoped_seebeck_coefficient_microvolt_per_K": {"900 K": -519}, "undoped_seebeck_coefficient_with_scattering_by_density_of_states_microvolt_per_K": {"900 K": -834}, "undoped_conductivity_over_relaxation_time_1e18_per_ohm_m_s": {"900 K": 0.00037}, "undoped_carriers_of_each_sign_per_cm3": {"900 K": 1500000000000000.0}, "fermi_level_below_the_valence_band_top_eV": {"300 K": [-0.08, -0.02, 0.06, 0.26], "600 K": [-0.23, -0.11, 0.02, 0.25], "900 K": [-0.4, -0.22, -0.03, 0.24]}, "conductivity_mass_in_electron_masses": {"300 K": [0.57, 0.57, 0.57, 0.55], "600 K": [0.57, 0.57, 0.57, 0.56], "900 K": [0.57, 0.57, 0.57, 0.57]}, "seebeck_mass_in_electron_masses": {"300 K": [1.2, 1.2, 1.3, 1.6], "600 K": [1.4, 1.4, 1.5, 1.6], "900 K": [1.5, 1.5, 1.5, 1.6]}, "highest_power_factor_over_relaxation_time_1e10_W_per_m_K2_s": {"300 K": 14, "600 K": 42, "900 K": 76}, "doping_at_that_power_factor_per_cm3": {"300 K": 4e+20, "600 K": 6e+20, "900 K": 9e+20}, "seebeck_coefficient_at_that_power_factor_microvolt_per_K": {"300 K": 82, "600 K": 122, "900 K": 133}, "with_a_coefficient_of_at_least_100_microvolt_per_K": {"highest_power_factor_over_relaxation_time_1e10_W_per_m_K2_s": {"300 K": 14}, "doping_at_that_power_factor_per_cm3": {"300 K": 3e+20}, "seebeck_coefficient_at_that_power_factor_microvolt_per_K": {"300 K": 101}}, "gap_of_these_bands_eV": 1.55}, "ground_state": {"method": "r²SCAN", "program": "dft", "energy_above_hull_meV_per_atom": 19, "magnetic_order": "none"}, "notes_on_the_results": {"notes": ["The bands are r²SCAN's, corrected by a fit to HSE06's own levels at 44 k-points. Near the edges the fit misses a point that is left out of it by about 2 meV, on average.", "The bands have a gap of 1.55 eV, against a gap of 1.19 eV in r²SCAN with spin–orbit coupling.", "Within 0.3 eV of their top, the valence bands have maxima at Γ (one valley, shared by 2 bands) and at Γ (one valley, 0.11 eV lower).", "The undoped values hang on the gap, and the coefficient above all on the assumption that electrons and holes have the same relaxation time. At 900 K they hold only for a perfect crystal, since a real one's defects can outnumber so few carriers. At 900 K the coefficient can be tens of μV/K off, since the sums count no state over 18 kT from the Fermi level. At 300 and 600 K the gap is too wide for the sums to give them.", "The highest power factor is sought among the dopings of 10¹⁷ to 10²¹ per cm³ that give the coefficient the carriers' own sign, and leave the Fermi level within 0.5 eV of the gap. At 300 K its coefficient is under 100 μV/K in size, so the carriers' own conduction of heat would leave a poor thermoelectric."], "on_the_method": {"known_error": "In our only tests with gaps over 1 eV in r²SCAN, on three oxides and TiCoSb, whose gaps reach 2.2 eV, it fell short of all 14 measured coefficients, typically by a third."}}, "run_times": {"this_property": ["r²SCAN+SOC single point with band energies, 3 runs (8 atoms, 54 k-points): from 12 s (bands at 8 k-points) to 23 s (bands at 19 k-points) on 4 vCPUs (AMD EPYC), summing to 50 s.", "r²SCAN+SOC single point with band energies, 2 runs (8 atoms, 54 k-points, bands at 69 k-points): 14 to 21 s each on 16 vCPUs (AMD EPYC).", "Gaussian-process model of a hybrid's correction to the bands, 3 runs: 2 s each on 4 vCPUs (AMD EPYC), summing to 6 s.", "HSE06+SOC single point with band energies, 2 runs (8 atoms, 32 k-points, light settings): 2.5 min (bands at 21 k-points) and 2.9 min (bands at 17 k-points) on 16 vCPUs (AMD EPYC).", "BoltzTraP2, band interpolation and Boltzmann transport (8 atoms, 18 bands, 127 irreducible k-points): 12 s on 4 vCPUs (AMD EPYC).", "BoltzTraP2, band interpolation and search for valleys (8 atoms, 18 bands, 127 irreducible k-points): 10 s on 4 vCPUs (AMD EPYC).", "Together these used 1.7 vCPU-hours."]}}